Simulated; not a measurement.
{"formula": "Sn3N4", "space_group": "Fd-3m", "property": "relaxed structure and ground state", "method": {"name": "r²SCAN", "program": "ABINIT 10.8.3", "in_general": "The crystal is relaxed with density functional theory in ABINIT, a plane-wave PAW code, using r²SCAN, a meta-GGA functional, with spin. DFT starts from a learned potential's guess (PET-MAD or PET-OMat) where that lies near the starting structure, and from the starting structure too where the guess goes far. A few collinear magnetic orders are tried wherever a moment survives, and the relaxation keeps the starting symmetry unless such an order lowers it. All this is at 0 K, for perfectly ordered crystals, without zero-point energy, spin–orbit coupling, a Hubbard U or long-range dispersion forces. ABINIT's PAW files are the JTH set, which was made with PBE.", "caveats": ["With this program's PAW files, the formation energies of some oxides, nitrides and fluorides lay 0.04 to 0.07 eV per atom from another program's in tests."]}, "values": {"volume_Å3_per_atom": 13.21, "density_g_per_cm3": 7.4, "formation_energy_eV_per_atom": 0.097, "band_gap_eV": 0.88, "least_direct_gap_eV": 0.88, "magnetic_order": "none"}, "structure": {"origin_choice": 2, "cell": {"a": 9.045}, "sites": [["Sn", "8a", 0.125, 0.125, 0.125], ["Sn", "16d", 0.5, 0.5, 0.5], ["N", "32e", 0.259, 0.259, 0.259]], "relaxed_in": "r²SCAN", "starting_structure": "a calculated one from the Materials Project", "before_relaxation": {"space_group": "Fd-3m", "origin_choice": 2, "cell": {"a": 9.048}, "sites": [["Sn", "8a", 0.125, 0.125, 0.125], ["Sn", "16d", 0.5, 0.5, 0.5], ["N", "32e", 0.259, 0.259, 0.259]]}}, "notes_on_the_results": {"notes": ["Relaxed Sn₃N₄: space group Fd-3m, 14 atoms in the primitive cell, 13.21 Å³ per atom, 7.40 g/cm³", "Neighbours: Sn1 has 4 N at 2.10 Å [SnN₄ tetrahedron]. Sn2 has 6 N at 2.18 Å [SnN₆ octahedron, angles 86 to 94°]. N has 4 Sn (1 at 2.10 and 3 at 2.18 Å). The shortest Sn–Sn distance is 3.20 Å.", "Formation energy: 0.097 eV per atom, from grey Sn (space group Fd-3m) and N₂ molecules.", "Magnetism: no moments survive from a start with parallel spins.", "Band gap (r²SCAN): 0.88 eV, direct, at Γ."]}, "run_times": {"this_calculation": ["ABINIT, r²SCAN single point, 2 runs (14 atoms): 69 s (5×5×5 k-mesh) and 1.9 min (3×3×3 k-mesh, spin-polarised, light settings) on 16 vCPUs (AMD EPYC).", "The learned potential PET-OMat, finite-difference Hessian to precondition DFT's relaxation (14 atoms): 13 s on 4 vCPUs (AMD EPYC).", "ABINIT, r²SCAN relaxation (14 atoms, 4×4×4 k-mesh, 2 steps): 2.4 min on 16 vCPUs (AMD EPYC).", "ABINIT, r²SCAN single point with band energies (14 atoms, 5×5×5 k-mesh, bands at 56 k-points): 2.4 min on 16 vCPUs (AMD EPYC).", "Together these used 2.1 vCPU-hours."]}}